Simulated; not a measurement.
{"formula": "Sc2O3", "space_group": "Pnma", "property": "vacancy", "of": {"defect": "Sc vacancy", "site": ["Sc", "4c", 0.1781, 0.25, 0.1984], "charge": 0}, "method": {"name": "r²SCAN supercell, relaxed in a fixed cell", "program": "dft", "known_error": "In 25 pure metals the vacancy's energy was 0.3 eV from the measured one on average and up to 1.1 eV off, and five vacancies other than O's in compounds with a gap were 0.2 to 1.1 eV too low; no alloy or metallic compound was checked, and of magnetic compounds only two oxides, whose O vacancies were 0.3 and 0.9 eV too high."}, "notes": ["It is in a supercell of 120 atoms that repeats every 10.7 Å.", "In the compound the chemical potential of Sc is at most its element's, and wherever it is lower, the vacancy costs less by as much.", "Only the neutral defect was calculated, though in a crystal with a gap a charged one may cost less.", "An element's sites are numbered in the order in which the structure lists them.", "The remaining notes are on the crystal's structure and ground state.", "The gap in r²SCAN is typically 20 to 30% too narrow, by our tests."], "caution": "Some of these results are doubtful; see the notes after them.", "values": {"formation_energy_with_its_atom_put_in_its_element_eV": 11.94, "the_same_with_no_atom_moved_eV": 14.49, "element_as": "hcp Sc (space group P6_3/mmc, ferromagnetic in r²SCAN, unlike the real metal; the moments lower that metal by about 40 meV per Sc atom)", "change_of_net_moment_muB": null}, "structure": {"cell": {"a": 5.613, "b": 3.049, "c": 12.067}, "sites": [["Sc", "4c", 0.1781, 0.25, 0.1984], ["Sc", "4c", 0.2605, 0.25, 0.951], ["O", "4c", 0.026, 0.25, 0.3948], ["O", "4c", 0.1353, 0.25, 0.7797], ["O", "4c", 0.3647, 0.25, 0.5646]], "relaxed_in": "r²SCAN", "starting_structure": "a calculated one from the Materials Cloud three-dimensional crystals database, as copied in the data set Massive Atomic Diversity"}, "ground_state": {"method": "r²SCAN", "program": "dft", "energy_above_hull_meV_per_atom": 151, "magnetic_order": "none"}, "notes_on_the_results": {"notes": ["Of the sites that DFT relaxed, the cheapest is Sc1.", "Relaxing moves the nearest atoms: 7 O by 0.07 to 0.33 Å outwards. The only distance that shortens by 0.4 Å or more, to under 3.6 Å, is O–Sc, from 2.52 to 2.08 Å. One further Sc atom moves by 0.6 Å.", "It has a moment of 2.28 μB. This cell's electrons don't divide between the spins in whole numbers, as a lone defect's would, so its moment is unsure. The crystal's gap in r²SCAN is 2.89 eV, and the vacancy leaves 2.0 empty states in it, about 0.5 eV above the valence band, and 1.0 holes in the valence band or near it. Electrons or holes crowd the band of so small a cell, and an estimate of that, 0.12 eV, has been taken off the energy. Even so, the vacancy's energy can lie 0.5 eV from a lone one's.", "Many real oxides, nitrides and halides trap a hole on one or two anions beside a cation's vacancy, and a functional without exact exchange tends to spread it. So such a vacancy's empty levels may lie much deeper in the gap, and nothing here shows that it is a shallow acceptor.", "A learned potential (PET-OMat) gave DFT its first guess, and found no other low minimum by pushing the atoms around this vacancy. From the undistorted crystal, DFT reached the same energy. Eight further starting structures for DFT, on one of the sites, had a new bond between two of the vacancy's anions, or one anion moved into the empty site. Those gave no clearly lower form. Also relaxed: Sc1 from a starting structure with bonded anions, 0.11 eV higher (its largest move is O's 0.76 Å and its shortest new contact is O–O at 1.48 Å); Sc1 from a starting structure with bonded anions, 0.26 eV higher (its largest move is O's 1.54 Å and its shortest new contact is O–O at 1.34 Å); Sc1 from a starting structure with an anion in the empty site, 0.45 eV higher (its largest move is O's 1.05 Å and its shortest new contact is O–O at 1.47 Å); Sc1 from a starting structure with an anion in the empty site, 0.55 eV higher; Sc1 from a starting structure with bonded anions, 0.95 eV higher. A further site was relaxed only with that potential, which puts Sc2 higher, though it can misrank them.", "The remaining notes are on the crystal's structure and ground state.", "The crystal lies 151 meV per atom above another structure of this formula, a measured one (COD 4501808) in space group Ia-3."]}, "run_times": {"this_property": ["The learned potential PET-OMat, relaxations of a supercell with a vacancy (119 atoms, 2 defect positions): 96 s on 16 vCPUs (AMD EPYC).", "r²SCAN relaxation in a fixed cell, 18 runs (6 k-points): from 29 s (119 atoms, 5 steps) to 6.8 min (119 atoms, spin-polarised, 11 steps) on 16 vCPUs, summing to 49 min.", "r²SCAN single point, 28 runs (119 atoms): from 40 s to 3.1 min (both of those: 6 k-points, spin-polarised) on 16 vCPUs, summing to 43 min.", "r²SCAN single point, 2 runs (20 atoms): 11 s (36 k-points) and 17 s (96 k-points) on 4 vCPUs (Intel Xeon).", "Together these used 25 vCPU-hours.", "Its runs, timed or not, include those on the perfect crystal, but not any shared ones behind its element's energy."]}}